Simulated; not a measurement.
{"material": "β-Al₁.₂₅In₀.₂₅Ga₀.₅O₃/β-Ga₂O₃ on β-Ga₂O₃(001)", "family": "junctions of β-Ga₂O₃'s alloys", "design": {"substrate": "beta-Ga2O3", "face": "001", "first": "beta-Al1.25In0.25Ga0.5O3", "second": "beta-Ga2O3"}, "junction": "β-Al₁.₂₅In₀.₂₅Ga₀.₅O₃/β-Ga₂O₃ on β-Ga₂O₃(001)", "structure": "β-gallia", "substrate": "β-Ga₂O₃", "face": "(001)", "method": {"program": "dft", "version": "0.2.0 for most permittivities and relaxations of superlattices", "settings": "PAW at 520 eV. Each layer is relaxed in r²SCAN as a strained bulk crystal. Its band edges are those of a dielectric-dependent hybrid, which is PBE0 with its share of exact exchange set once to the inverse of the layer's electronic permittivity in r²SCAN. r²SCAN adds the shifts from a finer k-mesh and from spin–orbit coupling. The potentials at the atoms of an r²SCAN superlattice line up the two layers, whose middles are held while the interfaces relax, and the barriers are the mean of its two interfaces'."}, "check_against_measurements": {"summary": "The barrier for electrons was compared with 10 measured junctions of β-(Al,Ga)₂O₃ on β-Ga₂O₃ (Bhuiyan et al., 2020, 2021 and 2023; Wakabayashi et al., 2018), each a valence offset from photoemission plus measured gaps, with up to 52% Al, which was rounded to eighths. Its mean error was 0.07 eV in a value and 0.12 eV in a change between two junctions, but nine of the ten come from one laboratory and are uncertain by 0.15 to 0.2 eV, and four are on (100), which isn't offered here since its calculated value depends by up to 0.2 eV on where the alloy's cell is cut. The barrier for holes, on which the type of alignment rests, failed its check, and the face's effect, alloys with In or more Al, other substrates and the gaps are unchecked.", "properties": {"barrier for electrons": {"bar": "met", "least_change_taken_as_resolved": "0.2 eV"}}, "failed": {"barrier for holes": "an error in a change of 0.133 eV, against a bar of 0.06 and 0.125 for predicting no change"}}, "warnings": "An alloy is one small ordered cell, the interfaces are undoped, and the atoms don't vibrate. Whether a layer could be grown, or would relax its strain, separate or take another structure, is untested.", "definitions": "The barrier for electrons is the second layer's conduction edge less the first's, and that for holes is the first's valence edge less the second's. Of the four methods, the last is the result, and the only one that the check against measurements speaks of. The substrate only sets the lattice in the plane. Strain is positive under tension, against a lattice that in an alloy is interpolated linearly between calculated ones.", "barriers_from_the_first_layer_into_the_second_eV": {"r²SCAN": {"electrons": -0.6, "holes": 0.061}, "HSE06": {"electrons": -0.516, "holes": 0.03}, "dielectric-dependent hybrid": {"electrons": -0.651, "holes": -0.231}, "that hybrid with spin–orbit coupling": {"electrons": -0.651, "holes": -0.231}}, "calculated_alignment": "straddling (type I)", "layers": [{"material": "β-Al₁.₂₅In₀.₂₅Ga₀.₅O₃", "is_an_ordered_model_of_an_alloy": true, "strains_along_the_cell_vectors_in_the_plane_percent": [0.8, 1.13], "principal_strains_in_the_plane_percent": [0.8, 1.13], "strain_along_the_growth_percent": -0.26, "mean_bonds_A": {"In–O": 2.134, "Al–O": 1.962, "Al–O in tetrahedra": 1.788, "Ga–O in tetrahedra": 1.844}, "electronic_permittivity_r2scan": 3.31, "share_of_exact_exchange": 0.302, "orbitals_of_the_edges_r2scan": {"valence": {"O 2p": 0.978, "Al 3p": 0.013}, "conduction": {"O 2s": 0.276, "O 2p": 0.113, "In 5s": 0.172, "In 5p": 0.006, "Al 3s": 0.158, "Al 3p": 0.015, "Ga 4s": 0.255}}, "gap_eV": {"r²SCAN": 3.562, "HSE06": 4.656, "dielectric-dependent hybrid": 5.923, "that hybrid with spin–orbit coupling": 5.923}, "structure_before_relaxing_A": {"symbols": ["O", "O", "O", "O", "O", "O", "O", "O", "O", "O", "O", "O", "In", "Al", "Al", "Al", "Al", "Ga", "Al", "Ga"], "cell": [[12.254, 0.0, 0.0], [0.0, 3.039, 0.0], [-1.330361, 0.0, 5.552878]], "positions": [[1.87557, 0.0, 0.610817], [8.00257, 1.5195, 0.610817], [5.736081, 0.0, 1.42709], [11.863081, 1.5195, 1.42709], [9.55269, 0.0, 2.426608], [3.42569, 1.5195, 2.426608], [1.370949, 0.0, 3.12627], [7.497949, 1.5195, 3.12627], [5.187558, 0.0, 4.125788], [-0.939442, 1.5195, 4.125788], [9.048069, 0.0, 4.942061], [2.921069, 1.5195, 4.942061], [7.669907, 0.0, 1.743604], [1.542907, 1.5195, 1.743604], [3.253733, 0.0, 3.809274], [9.380733, 1.5195, 3.809274], [10.878416, 0.0, 1.13834], [4.751416, 1.5195, 1.13834], [0.045223, 0.0, 4.414538], [6.172223, 1.5195, 4.414538]]}, "structure_after_relaxing_A": {"symbols": ["O", "O", "O", "O", "O", "O", "O", "O", "O", "O", "O", "O", "In", "Al", "Al", "Al", "Al", "Ga", "Al", "Ga"], "cell": [[12.254, 0.0, 0.0], [0.0, 3.039, 0.0], [-1.34444, 0.0, 5.570399]], "positions": [[1.771008, -0.0, 0.628531], [8.062041, 1.5195, 0.434222], [5.576227, -0.0, 1.355261], [11.888185, 1.5195, 1.47193], [9.754545, 0.0, 2.533403], [3.273095, 1.5195, 2.394909], [1.315304, 0.0, 3.160436], [7.612996, 1.5195, 3.314046], [5.032021, -0.0, 4.028404], [-0.846893, 1.5195, 4.206352], [9.286461, 0.0, 5.048978], [2.86905, 1.5195, 4.842775], [7.683323, 0.0, 1.777602], [1.46433, 1.5195, 1.759263], [3.148393, -0.0, 3.738991], [9.542358, 1.5195, 3.937216], [10.997021, 0.0, 1.215784], [4.582564, 1.5195, 1.060501], [0.041254, 0.0, 4.460931], [6.042311, 1.5195, 4.334452]]}}, {"material": "β-Ga₂O₃", "is_an_ordered_model_of_an_alloy": false, "strains_along_the_cell_vectors_in_the_plane_percent": [0.0, 0.0], "principal_strains_in_the_plane_percent": [0.0, 0.0], "strain_along_the_growth_percent": -0.01, "mean_bonds_A": {"Ga–O": 1.998, "Ga–O in tetrahedra": 1.844}, "electronic_permittivity_r2scan": 3.77, "share_of_exact_exchange": 0.265, "orbitals_of_the_edges_r2scan": {"valence": {"O 2p": 0.986, "Ga 4p": 0.005, "Ga 3d": 0.007}, "conduction": {"O 2s": 0.318, "O 2p": 0.009, "Ga 4s": 0.66, "Ga 4p": 0.012}}, "gap_eV": {"r²SCAN": 3.023, "HSE06": 4.17, "dielectric-dependent hybrid": 5.04, "that hybrid with spin–orbit coupling": 5.041}, "structure_before_relaxing_A": {"symbols": ["O", "O", "O", "O", "O", "O", "O", "O", "O", "O", "O", "O", "Ga", "Ga", "Ga", "Ga", "Ga", "Ga", "Ga", "Ga"], "cell": [[12.254, 0.0, 0.0], [0.0, 3.039, 0.0], [-1.386625, 0.0, 5.641077]], "positions": [[1.869381, 0.0, 0.620518], [7.996381, 1.5195, 0.620518], [5.721621, 0.0, 1.449757], [11.848621, 1.5195, 1.449757], [9.528103, 0.0, 2.465151], [3.401103, 1.5195, 2.465151], [1.339272, 0.0, 3.175926], [7.466272, 1.5195, 3.175926], [5.145753, 0.0, 4.19132], [-0.981247, 1.5195, 4.19132], [8.997993, 0.0, 5.020559], [2.870993, 1.5195, 5.020559], [7.65224, 0.0, 1.771298], [1.52524, 1.5195, 1.771298], [3.215135, 0.0, 3.869779], [9.342135, 1.5195, 3.869779], [10.866882, 0.0, 1.156421], [4.739882, 1.5195, 1.156421], [0.000493, 0.0, 4.484656], [6.127493, 1.5195, 4.484656]]}, "structure_after_relaxing_A": {"symbols": ["O", "O", "O", "O", "O", "O", "O", "O", "O", "O", "O", "O", "Ga", "Ga", "Ga", "Ga", "Ga", "Ga", "Ga", "Ga"], "cell": [[12.254, 0.0, 0.0], [0.0, 3.039, 0.0], [-1.386338, 0.0, 5.640738]], "positions": [[1.861229, -0.0, 0.615715], [7.988229, 1.5195, 0.615715], [5.726313, -0.0, 1.445238], [11.853313, 1.5195, 1.445238], [9.524832, -0.0, 2.462098], [3.397832, 1.5195, 2.462098], [1.34283, -0.0, 3.178639], [7.46983, 1.5195, 3.178639], [5.141349, -0.0, 4.1955], [-0.985651, 1.5195, 4.1955], [9.006433, -0.0, 5.025023], [2.879433, 1.5195, 5.025023], [7.636168, -0.0, 1.773907], [1.509168, 1.5195, 1.773907], [3.231494, -0.0, 3.866831], [9.358494, 1.5195, 3.866831], [10.86025, -0.0, 1.157464], [4.73325, 1.5195, 1.157464], [0.007411, -0.0, 4.483274], [6.134411, 1.5195, 4.483274]]}}], "superlattice": {"thicknesses_A": {"β-Al₁.₂₅In₀.₂₅Ga₀.₅O₃": 13.9, "β-Ga₂O₃": 14.1}, "atoms_held": [1, 4, 7, 10, 13, 16, 19, 21, 23, 25, 26, 28, 31, 34, 37, 39, 41, 44, 46, 48, 51, 53, 54, 56, 58, 60, 63, 66, 69, 72, 75, 78, 80, 82, 85, 88, 91, 93, 95, 98], "structure_before_relaxing_A": {"symbols": ["O", "O", "O", "O", "O", "O", "O", "O", "O", "O", "O", "O", "O", "O", "O", "O", "O", "O", "O", "O", "O", "O", "O", "O", "O", "O", "O", "O", "O", "O", "In", "In", "In", "Al", "Al", "Al", "Al", "Al", "Al", "Al", "Al", "Al", "Al", "Ga", "Ga", "Ga", "Al", "Al", "Ga", "Ga", "O", "O", "O", "O", "O", "O", "O", "O", "O", "O", "O", "O", "O", "O", "O", "O", "O", "O", "O", "O", "O", "O", "O", "O", "O", "O", "O", "O", "O", "O", "Ga", "Ga", "Ga", "Ga", "Ga", "Ga", "Ga", "Ga", "Ga", "Ga", "Ga", "Ga", "Ga", "Ga", "Ga", "Ga", "Ga", "Ga", "Ga", "Ga"], "cell": [[12.254, 0.0, 0.0], [0.0, 3.039, 0.0], [5.427055, 0.0, 28.027842]], "positions": [[1.771008, 0.0, 0.628531], [12.680568, 0.0, 6.19893], [11.336128, 0.0, 11.769329], [8.062041, 1.5195, 0.434222], [6.717601, 1.5195, 6.004621], [5.373161, 1.5195, 11.57502], [5.576227, 0.0, 1.355261], [4.231787, 0.0, 6.92566], [2.887347, 0.0, 12.496059], [11.888185, 1.5195, 1.47193], [10.543745, 1.5195, 7.042329], [9.199305, 1.5195, 12.612728], [9.754545, 0.0, 2.533403], [8.410105, 0.0, 8.103802], [7.065665, 0.0, 13.674201], [3.273095, 1.5195, 2.394909], [1.928655, 1.5195, 7.965308], [12.838215, 1.5195, 13.535707], [1.315304, 0.0, 3.160436], [12.224864, 0.0, 8.730835], [7.612996, 1.5195, 3.314046], [6.268556, 1.5195, 8.884445], [5.032021, 0.0, 4.028404], [3.687581, 0.0, 9.598803], [11.407107, 1.5195, 4.206352], [10.062667, 1.5195, 9.776751], [9.286461, 0.0, 5.048978], [7.942021, 0.0, 10.619377], [2.86905, 1.5195, 4.842775], [13.77861, 1.5195, 10.413174], [7.683323, 0.0, 1.777602], [6.338883, 0.0, 7.348001], [4.994443, 0.0, 12.9184], [1.46433, 1.5195, 1.759263], [12.37389, 1.5195, 7.329662], [11.02945, 1.5195, 12.900061], [3.148393, 0.0, 3.738991], [1.803953, 0.0, 9.30939], [9.542358, 1.5195, 3.937216], [8.197918, 1.5195, 9.507615], [10.997021, 0.0, 1.215784], [9.652581, 0.0, 6.786183], [8.308141, 0.0, 12.356582], [4.582564, 1.5195, 1.060501], [3.238124, 1.5195, 6.6309], [14.147684, 1.5195, 12.201299], [12.295254, 0.0, 4.460931], [10.950814, 0.0, 10.03133], [6.042311, 1.5195, 4.334452], [4.697871, 1.5195, 9.904851], [10.06096, 0.0, 17.362082], [8.674622, 0.0, 23.00282], [3.93396, 1.5195, 17.362082], [14.801622, 1.5195, 23.00282], [13.926044, 0.0, 18.191605], [12.539706, 0.0, 23.832343], [7.799044, 1.5195, 18.191605], [6.412706, 1.5195, 23.832343], [5.470563, 0.0, 19.208465], [16.338225, 0.0, 24.849203], [11.597563, 1.5195, 19.208465], [10.211225, 1.5195, 24.849203], [10.928899, 0.0, 14.284268], [9.542561, 0.0, 19.925006], [8.156223, 0.0, 25.565744], [4.801899, 1.5195, 14.284268], [15.669561, 1.5195, 19.925006], [14.283223, 1.5195, 25.565744], [14.727418, 0.0, 15.301129], [13.34108, 0.0, 20.941867], [11.954742, 0.0, 26.582605], [8.600418, 1.5195, 15.301129], [7.21408, 1.5195, 20.941867], [5.827742, 1.5195, 26.582605], [6.338502, 0.0, 16.130652], [4.952164, 0.0, 21.77139], [15.819826, 0.0, 27.412128], [12.465502, 1.5195, 16.130652], [11.079164, 1.5195, 21.77139], [9.692826, 1.5195, 27.412128], [15.835899, 0.0, 18.520274], [14.449561, 0.0, 24.161012], [9.708899, 1.5195, 18.520274], [8.322561, 1.5195, 24.161012], [12.817563, 0.0, 14.97246], [11.431225, 0.0, 20.613198], [10.044887, 0.0, 26.253936], [6.690563, 1.5195, 14.97246], [5.304225, 1.5195, 20.613198], [16.171887, 1.5195, 26.253936], [6.805981, 0.0, 17.903831], [5.419643, 0.0, 23.544569], [12.932981, 1.5195, 17.903831], [11.546643, 1.5195, 23.544569], [9.59348, 0.0, 15.588903], [8.207142, 0.0, 21.229641], [6.820804, 0.0, 26.870379], [3.46648, 1.5195, 15.588903], [14.334142, 1.5195, 21.229641], [12.947804, 1.5195, 26.870379]]}, "structure_after_relaxing_A": {"symbols": ["O", "O", "O", "O", "O", "O", "O", "O", "O", "O", "O", "O", "O", "O", "O", "O", "O", "O", "O", "O", "O", "O", "O", "O", "O", "O", "O", "O", "O", "O", "In", "In", "In", "Al", "Al", "Al", "Al", "Al", "Al", "Al", "Al", "Al", "Al", "Ga", "Ga", "Ga", "Al", "Al", "Ga", "Ga", "O", "O", "O", "O", "O", "O", "O", "O", "O", "O", "O", "O", "O", "O", "O", "O", "O", "O", "O", "O", "O", "O", "O", "O", "O", "O", "O", "O", "O", "O", "Ga", "Ga", "Ga", "Ga", "Ga", "Ga", "Ga", "Ga", "Ga", "Ga", "Ga", "Ga", "Ga", "Ga", "Ga", "Ga", "Ga", "Ga", "Ga", "Ga"], "cell": [[12.254, 0.0, 0.0], [0.0, 3.039, 0.0], [5.427055, 0.0, 28.027842]], "positions": [[1.782542, 0.0, 0.678528], [12.680568, 0.0, 6.19893], [11.349406, 0.0, 11.753876], [8.126856, 1.5195, 0.423191], [6.717601, 1.5195, 6.004621], [5.347726, 1.5195, 11.567961], [5.588099, 0.0, 1.374432], [4.231787, 0.0, 6.92566], [2.845852, 0.0, 12.494011], [11.880677, 1.5195, 1.441315], [10.543745, 1.5195, 7.042329], [9.198777, 1.5195, 12.613336], [9.758911, 0.0, 2.540976], [8.410105, 0.0, 8.103802], [7.015463, 0.0, 13.591861], [3.274618, 1.5195, 2.416243], [1.928655, 1.5195, 7.965308], [12.845174, 1.5195, 13.533112], [1.31126, 0.0, 3.165355], [12.224864, 0.0, 8.730835], [7.609981, 1.5195, 3.303364], [6.268556, 1.5195, 8.884445], [5.030546, 0.0, 4.03758], [3.687581, 0.0, 9.598803], [11.409915, 1.5195, 4.201454], [10.062667, 1.5195, 9.776751], [9.286461, 0.0, 5.048978], [7.943454, 0.0, 10.6088], [2.86905, 1.5195, 4.842775], [13.773172, 1.5195, 10.403675], [7.69759, 0.0, 1.757153], [6.338883, 0.0, 7.348001], [4.925374, 0.0, 12.895172], [1.455198, 1.5195, 1.783643], [12.37389, 1.5195, 7.329662], [11.039717, 1.5195, 12.884136], [3.152783, 0.0, 3.746667], [1.803953, 0.0, 9.30939], [9.539848, 1.5195, 3.933919], [8.197918, 1.5195, 9.507615], [10.9779, 0.0, 1.204408], [9.652581, 0.0, 6.786183], [8.308033, 0.0, 12.338703], [4.592208, 1.5195, 1.096649], [3.238124, 1.5195, 6.6309], [14.128426, 1.5195, 12.190947], [12.295254, 0.0, 4.460931], [10.951837, 0.0, 10.021698], [6.042311, 1.5195, 4.334452], [4.695418, 1.5195, 9.893898], [10.094458, 0.0, 17.381109], [8.674622, 0.0, 23.00282], [3.918017, 1.5195, 17.369309], [14.801622, 1.5195, 23.00282], [13.926044, 0.0, 18.191605], [12.549369, 0.0, 23.845837], [7.799044, 1.5195, 18.191605], [6.40876, 1.5195, 23.806484], [5.470563, 0.0, 19.208465], [16.352745, 0.0, 24.874264], [11.597563, 1.5195, 19.208465], [10.196981, 1.5195, 24.826858], [10.887081, 0.0, 14.243343], [9.542561, 0.0, 19.925006], [8.130949, 0.0, 25.5427], [4.823642, 1.5195, 14.422144], [15.669561, 1.5195, 19.925006], [14.315319, 1.5195, 25.563131], [14.685865, 0.0, 15.267543], [13.34108, 0.0, 20.941867], [11.897807, 0.0, 26.550123], [8.645121, 1.5195, 15.369162], [7.21408, 1.5195, 20.941867], [5.866713, 1.5195, 26.570335], [6.384595, 0.0, 16.144842], [4.952164, 0.0, 21.77139], [15.95149, 0.0, 27.513099], [12.448107, 1.5195, 16.118739], [11.079164, 1.5195, 21.77139], [9.593246, 1.5195, 27.353312], [15.835899, 0.0, 18.520274], [14.484789, 0.0, 24.163251], [9.708899, 1.5195, 18.520274], [8.30038, 1.5195, 24.149738], [12.762599, 0.0, 14.942454], [11.431225, 0.0, 20.613198], [9.99901, 0.0, 26.208936], [6.765405, 1.5195, 15.010397], [5.304225, 1.5195, 20.613198], [16.200341, 1.5195, 26.323267], [6.81329, 0.0, 17.917552], [5.419643, 0.0, 23.544569], [12.923868, 1.5195, 17.899311], [11.546643, 1.5195, 23.544569], [9.629232, 0.0, 15.612035], [8.207142, 0.0, 21.229641], [6.837191, 0.0, 26.901651], [3.407373, 1.5195, 15.621894], [14.334142, 1.5195, 21.229641], [12.90653, 1.5195, 26.761663]]}}, "run_times": ["r²SCAN relaxation of a strained layer in the DFT code (20 atoms): 57 s on 16 vCPUs (Intel Xeon).", "r²SCAN bands and permittivity of a strained layer in the DFT code (20 atoms): 68 s on 16 vCPUs (AMD EPYC).", "r²SCAN, HSE06, dielectric-dependent hybrid and spin–orbit levels of a strained layer in the DFT code (20 atoms): 156 s on 16 vCPUs (AMD EPYC).", "r²SCAN relaxation of a strained layer in the DFT code (20 atoms): 25 s on 16 vCPUs (AMD EPYC).", "r²SCAN bands and permittivity of a strained layer in the DFT code (20 atoms): 334 s on 16 vCPUs (AMD EPYC).", "r²SCAN, HSE06, dielectric-dependent hybrid and spin–orbit levels of a strained layer in the DFT code (20 atoms): 135 s on 16 vCPUs (Intel Xeon).", "r²SCAN relaxation of the superlattice (100 atoms): 106 s on 16 vCPUs (Intel Xeon)."]}